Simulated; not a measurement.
{"formula": "Ca2VO4", "space_group": "I-42d", "property": "relaxed structure and formation energy", "method": {"name": "r²SCAN+U (U = 1 eV on V)", "program": "dft", "known_error": "On oxides and halides with a U in our tests, it missed measured formation enthalpies by 0.03 eV per atom and volumes by 1% on average. Its competing phases and elements may have used any of our builds. Put on one zero, their energies agreed within 0.13 meV per atom in nine of ten, but about one magnetic run in fifty ended in another state."}, "notes": ["A learned potential took the relaxation's first steps, and DFT finished it. No distortion of lower symmetry was looked for, except any that an order of spins or orbitals brings, so the crystal may be unstable against one.", "The hull is built from a list of measured and predicted phases of these elements, in the same method. Most of those were relaxed by a learned potential and then loosely by DFT, which in a few left the potential's cell as it was.", "The energies of the metals with a U, and of O₂, F₂ and Cl₂, each have a shift that is fitted to measured formation enthalpies.", "The formation energy is relative to fcc Ca, V's fitted energy and O₂'s fitted energy.", "In our tests on six oxides and oxyhalides of Ti or V with one d electron, the gap in r²SCAN with a U was 0.1 to 0.7 eV too narrow in three, but about 0.8 too wide in the three whose measured gaps are only 0.1 to 0.2 eV.", "r²SCAN+U can choose the wrong magnetic order, or give one to a crystal that really has none.", "A U can give moments to a compound with one d electron that really has none, as it does the metal SrVO₃, and VO₂, whose ions really pair."], "caution": "Some of these results are doubtful; see the notes after them.", "structure": {"cell": {"a": 7.751, "c": 6.94}, "sites": [["Ca", "8d", 0.2878, 0.25, 0.125], ["V", "4a", 0, 0, 0], ["O", "16e", 0.0411, 0.2053, 0.888]], "relaxed_in": "r²SCAN+U (U = 1 eV on V)", "before_relaxation": {"source": "a calculated one from the Alexandria database", "space_group": "I-42d", "cell": {"a": 7.849, "c": 7.016}, "sites": [["Ca", "8d", 0.289, 0.25, 0.125], ["V", "4a", 0, 0, 0], ["O", "16e", 0.0402, 0.2066, 0.8864]]}}, "values": {"formation_energy_eV_per_atom": -2.991, "energy_above_hull_meV_per_atom": 56, "band_gap_eV": 1.26, "gap_is_direct": true, "least_direct_gap_eV": 1.26, "density_g_per_cm3": 3.11, "volume_Å3_per_atom": 14.89, "magnetic_order": "antiferromagnetic", "kind_of_order_is_decided_in_this_method": true, "net_moment_μB_per_formula_unit": 0.0, "dimensions_of_bonding": 3, "is_polar": false, "nearest_neighbours_Å": {"V–O": 1.8, "Ca–O": 2.28}, "neighbours": {"Ca": "6 O (2 at 2.28, 2 at 2.35 and 2 at 2.55 Å) [CaO₆ octahedron, uneven bonds, angles 69 to 110°]", "V": "4 O at 1.80 Å [VO₄, with angles of 101 and 129°]", "O": "1 V at 1.80 Å and 3 Ca (1 at 2.28, 1 at 2.35 and 1 at 2.55 Å)"}, "shortest_distances_of_other_pairs_Å": {"Ca–V": 3.08, "Ca–Ca": 3.52}, "lowest_mixture_of_other_formulas": [{"formula": "Ca5V3O12", "space_group": "Pnma", "share_of_atoms": 0.571, "formation_energy_eV_per_atom": -3.032, "structure_is_from": "the Materials Project"}, {"formula": "CaO", "space_group": "Fm-3m", "share_of_atoms": 0.229, "formation_energy_eV_per_atom": -3.293, "structure_is_from": "the Materials Project"}, {"formula": "CaV2O4", "space_group": "P2_1/c", "share_of_atoms": 0.2, "formation_energy_eV_per_atom": -2.81, "structure_is_from": "the Materials Project"}], "energy_above_that_mixture_meV_per_atom": 56}, "notes_on_the_results": {"notes": ["Through its 6 O, Ca shares edges with 2 Ca and 2 V, and corners with 8 Ca (Ca–O–Ca 119 to 135°) and 2 V. Through its 4 O, V shares edges with 4 Ca, and corners with 4 Ca.", "Another structure of this formula, one built by analogy with a form of Ca₂MnO₄, in space group I4_1/acd, lies 44 meV per atom below the crystal. That structure has a formation energy of −3.035 eV per atom and 11.8 Å³ per atom, and is listed with 28 atoms in its primitive cell. On its own mesh of k-points, that structure's gap is 0.1 eV in r²SCAN+U (a full calculation may find another magnetic order, and a gap that differs by about 1 eV).", "Occupations of the d shells' natural orbitals, out of 1 for each spin, with U = 1 eV on V: V, majority 0.97, 0.35, 0.27 × 2, 0.26 and minority 0.31, 0.25 × 2, 0.22, 0.15.", "The electrons with a U may settle in several states, and this is the lowest that a search found in this cell.", "The band gap is direct, at Γ."]}, "run_times": {"relaxation_and_ground_state": ["The learned potential PET-OMat, first guess at the structure, which DFT may not use (14 atoms): 11 s on 4 vCPUs (AMD EPYC).", "r²SCAN+U single point, 10 runs: from 9 s (14 atoms, 3×3×3 k-mesh, spin-polarised, light settings) to 37 s (14 atoms, 6×6×6 k-mesh, spin-polarised) on 4 vCPUs (AMD EPYC), summing to 2.9 min.", "r²SCAN+U single point, 4 runs (spin-polarised): from 12 s (28 atoms, 32 k-points, light settings) to 16 s (14 atoms, 192 k-points) on 16 vCPUs (AMD EPYC), summing to 58 s.", "r²SCAN+U search for the lowest filling of the orbitals, 2 runs (14 atoms, 3×3×3 k-mesh, spin-polarised, light settings): 8 to 40 s each on 4 vCPUs (AMD EPYC).", "r²SCAN+U relaxation (14 atoms, 5×5×5 k-mesh, spin-polarised, 6 steps): 14 s on 16 vCPUs (AMD EPYC).", "r²SCAN+U single point with band energies, 2 runs (14 atoms, 192 k-points, spin-polarised): 14 s (bands at 3 k-points) and 16 s (bands at 42 k-points) on 16 vCPUs (AMD EPYC).", "Together these used 43 vCPU-minutes."]}}